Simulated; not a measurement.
{"formula": "C17H14Cl2O3", "space_group": "P-1", "property": "effective masses", "method": {"name": "r²SCAN+rVV10 without spin–orbit coupling or phonons, as the bare bands' conductivity masses, averaged over each edge's carriers at 300 K", "program": "The DFT code and BoltzTraP2 26.3.1"}, "notes": ["A carrier's mass is the harmonic mean over directions.", "The distance to the next band is the least at one k-point, among the states within 0.1 eV of the edge.", "A density-of-states mass gives the effective density of states at 300 K, and can lie under the conductivity mass where a band isn't parabolic.", "Values are capped at 50 mₑ. A heavier mass is only rough, and the interpolation's noise can make it far too light.", "Coordinates of k are in the reciprocal axes of the conventional cell.", "The remaining notes are on the crystal's structure and ground state.", "In a crystal of molecules, the gap in r²SCAN+rVV10 was typically 35 to 45% narrower than by G₀W₀ in our tests."], "structure": {"cell": {"a": 3.757, "b": 12.13, "c": 16.697, "alpha": 70.47, "beta": 84.27, "gamma": 86.93}, "sites": [["C", "2i", 0.0149, 0.3255, 0.3124], ["C", "2i", 0.0191, 0.1703, 0.0661], ["C", "2i", 0.0345, 0.3189, 0.3964], ["C", "2i", 0.0536, 0.9605, 0.14], ["C", "2i", 0.1133, 0.4288, 0.2488], ["C", "2i", 0.1378, 0.7438, 0.201], ["C", "2i", 0.1322, 0.0587, 0.0684], ["C", "2i", 0.1453, 0.0231, 0.7884], ["C", "2i", 0.1556, 0.4109, 0.4175], ["C", "2i", 0.1774, 0.8142, 0.8633], ["C", "2i", 0.1867, 0.8479, 0.1383], ["C", "2i", 0.2205, 0.5262, 0.2664], ["C", "2i", 0.2178, 0.6102, 0.9316], ["C", "2i", 0.2439, 0.5139, 0.352], ["C", "2i", 0.2579, 0.9126, 0.7895], ["C", "2i", 0.2896, 0.6356, 0.1918], ["C", "2i", 0.4625, 0.0167, 0.3511], ["H", "2i", 0.0227, 0.2625, 0.7402], ["H", "2i", 0.0725, 0.3986, 0.0564], ["H", "2i", 0.0818, 0.7466, 0.7031], ["H", "2i", 0.084, 0.2439, 0.009], ["H", "2i", 0.0983, 0.4372, 0.1827], ["H", "2i", 0.1786, 0.4032, 0.4831], ["H", "2i", 0.2118, 0.0981, 0.7325], ["H", "2i", 0.2814, 0.0471, 0.0129], ["H", "2i", 0.2991, 0.0279, 0.6194], ["H", "2i", 0.3241, 0.6173, 0.9884], ["H", "2i", 0.3363, 0.5355, 0.9156], ["H", "2i", 0.3466, 0.8466, 0.0807], ["H", "2i", 0.3059, 0.054, 0.3945], ["H", "2i", 0.3036, 0.9537, 0.3367], ["O", "2i", 0.3042, 0.7104, 0.8587], ["O", "2i", 0.4463, 0.8876, 0.7238], ["O", "2i", 0.451, 0.6283, 0.1256], ["Cl", "2i", 0.1014, 0.8075, 0.5217], ["Cl", "2i", 0.3968, 0.6262, 0.3824]], "relaxed_in": "r²SCAN+rVV10", "starting_structure": "a measured one from the Crystallography Open Database"}, "values": {"electron_mass_mₑ": 11, "electron_masses_by_direction_mₑ": {"along a": 3.9, "at 13° from [01−1]": "over 50", "at 8° from [1−1−1]": "over 50"}, "electron_density_of_states_mass_mₑ": 7.2, "effective_density_of_conduction_states_at_300_K_per_cm3": 4.8e+20, "conduction_bottom_at": "zone-boundary point k = (0.5, 0, 0.5)", "distance_to_the_next_conduction_band_eV": 0.02, "hole_mass_mₑ": "over 50", "hole_masses_by_direction_mₑ": {"at 11° from a": 37, "at 6° from [11−1]": "over 50", "at 14° from [1−1−1]": "over 50"}, "hole_density_of_states_mass_mₑ": 15, "effective_density_of_valence_states_at_300_K_per_cm3": 1.4e+21, "valence_top_at": "near k = (0.29, 0.44, 0)", "distance_to_the_next_valence_band_eV": 0.01}, "ground_state": {"method": "r²SCAN+rVV10", "program": "dft", "energy_above_hull_meV_per_atom": 257, "magnetic_order": "none"}, "notes_on_the_results": {"notes": ["Electrons, whose edge lies at the zone-boundary point k = (0.5, 0, 0.5): 3.91 mₑ along a, 68 at 13° from [01−1] and 280 at 8° from [1−1−1], with a harmonic mean of 10.9. Their density-of-states mass, with all bands and valleys, is 7.16 mₑ. At the edge's own wavevector, the next band lies 0.04 eV higher. Among the states within 0.1 eV of the edge, that vertical distance falls to about 0.02 eV.", "Holes, whose edge lies at a point near k = (0.29, 0.44, 0): 37.1 mₑ at 11° from a, 52 at 6° from [11−1] and 270 at 14° from [1−1−1], with a harmonic mean of 60. Their density-of-states mass, with all bands and valleys, is 14.5 mₑ. At the edge's own wavevector, the next band lies 0.08 eV lower. Among the states within 0.1 eV of the edge, that vertical distance falls to about 0.01 eV.", "The interpolation failed our checks on a uniform k-mesh of 84 points, so these masses are from one of 216, with any finer points near the band edges."], "on_the_method": {"known_error": "We have no test on crystals of molecules or on bands as narrow as its electrons' and holes', whose masses depend strongly on the functional, and whose real carriers often hop as small polarons."}}, "run_times": {"this_property": ["r²SCAN+rVV10 single point with band energies, 10 runs (72 atoms, 16 k-points): from 14 s (bands at 2 k-points) to 80 s (bands at 320 k-points) on 16 vCPUs, summing to 6.2 min.", "BoltzTraP2, band interpolation and Boltzmann transport, 2 runs (72 atoms, 4 bands): 2 s (240 irreducible k-points) and 3 s (57 irreducible k-points) on 4 vCPUs (Intel Xeon).", "Together these used 99 vCPU-minutes."]}}